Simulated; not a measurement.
{"formula": "Na4GeO4", "space_group": "P-1", "property": "point defect", "of": {"defect": "interstitial H"}, "method": {"name": "HSE06 supercell at one k-point, with the atoms held where r²SCAN left them after a search in PBEsol, and corrected for its size", "program": "VASP 6.6.1, with our DFT code for the band gap and the permittivities, and pydefect 0.10.1 for the correction", "known_error": "This sort of defect wasn't checked systematically, but donors' levels deeper than 0.1 eV were 0.3 eV from measured ones on average, and anion vacancies' 0.5 eV."}, "notes": ["Charges from +1 to −1 were calculated, in a supercell of 72 atoms whose images lie 10.6 Å apart. There, at one mean-value k-point, away from Γ, VASP relaxed eleven defect structures with PBEsol, and then, with r²SCAN, the best at each charge that the defect held. A relaxation stops, often at its first step in the second functional, once it is predicted to gain under 4 meV more in the first or 8 meV in the second, and that gain is counted. One that runs out of steps may have up to 50 meV left. The size correction (after Kumagai and Oba) uses a static permittivity of 5.8 to 7.2 by axis.", "Only its likeliest places were calculated, so a lower one may have been missed. Only the nearest neighbours are listed, so longer bonds may be left out.", "The remaining notes are on the crystal's structure and ground state.", "The gap in r²SCAN is typically 20 to 30% too narrow, by our tests."], "caution": "Some of these results are doubtful; see the notes after them.", "values": {"host_band_gap_eV": 4.66, "stable_charges": null, "transition_levels": [{"charges": "+1/-1", "above_valence_band_eV": null, "below_conduction_band_eV": null}]}, "structure": {"cell": {"a": 5.664, "b": 5.673, "c": 8.563, "alpha": 81.3, "beta": 71.41, "gamma": 68.08}, "sites": [["Na", "2i", 0.0197, 0.2661, 0.4353], ["Na", "2i", 0.1065, 0.7288, 0.1792], ["Na", "2i", 0.2593, 0.2432, 0.013], ["Na", "2i", 0.4483, 0.2399, 0.6038], ["Ge", "2i", 0.343, 0.721, 0.755], ["O", "2i", 0.1401, 0.5305, 0.8047], ["O", "2i", 0.2042, 0.9741, 0.6239], ["O", "2i", 0.3373, 0.4702, 0.3613], ["O", "2i", 0.3518, 0.846, 0.9273]], "relaxed_in": "r²SCAN", "starting_structure": "a calculated one from the Materials Project"}, "ground_state": {"method": "r²SCAN", "program": "our DFT code", "energy_above_hull_meV_per_atom": 0, "magnetic_order": "none"}, "notes_on_the_results": {"notes": ["VASP then ran HSE06 on three of the defect's structures and on the perfect cell, with the atoms held. Those are the states that were stable in r²SCAN or might become so, and the hybrid hasn't tested any other charge. The valence-band top is the perfect cell's highest level, moved by r²SCAN's step from its k-point to the true top, and the gap of 4.7 eV is HSE06's by our DFT code.", "As the Fermi level rises through the gap, the defect's charge seems to go from +1 to −1. (+1/−1) isn't settled: at a charge of 0, the study in r²SCAN, with self-interaction taken out, traps its electron, and the hybrid binds it less than that study does, and by under 0.6 eV if at all, on a structure from that study. Whatever that state's energy, the charges +1 and −1 cross 3.75 eV above the valence-band top and 0.91 eV below the conduction-band bottom, so the donor level is at least that deep. The charge of −1 may not be stable at all, since the state at a charge of 0 may lie lower.", "Counting from the valence-band top, the study from r²SCAN's energies, in the same gap, has (+1/0) at 3.51 eV; (0/−1) unsettled at 3.73 eV. That study's energy at a charge of 0 isn't plain r²SCAN's, whose self-interaction tends to spread a carrier. The trapped electron's energy is taken from its orbital, as calculated in the same structure without that carrier. Not all of that study's levels are settled.", "At a charge of +1, it has 1 O at 1.05 Å. At a charge of −1, it has 5 Na at 2.07 to 2.41 Å.", "With self-interaction taken out, the study in r²SCAN traps an electron 1.15 eV from the conduction-band bottom, at a charge of 0. Methods can differ by half an eV or more on such a carrier, even on one structure.", "These further numbers aren't settled. A state at a charge of 0 isn't counted, since a carrier is bound less than in r²SCAN with its self-interaction taken out. If it is counted, then by HSE06's own states, at +1, 0 and −1, the metastable (+1/0) lies 0.05 eV below the conduction-band bottom.", "HSE06 often makes so wide a gap too narrow, by a few tenths of an eV or, in the widest, by over 2 eV, so levels may lie further from one edge or both than is given, and one just inside the true gap may be missed."]}, "run_times": {"this_property": ["Our DFT code, r²SCAN single point (18 atoms, 48 k-points): 15 s on 4 vCPUs (AMD EPYC).", "Our DFT code, HSE06 single point with band energies (18 atoms, 24 k-points, bands at 2 k-points): 78 s on 16 vCPUs (AMD EPYC).", "Our DFT code, r²SCAN single point with band energies (18 atoms, 75 k-points, bands at 4 k-points): 7 s on 16 vCPUs (AMD EPYC).", "Our DFT code, r²SCAN DFPT Γ-point phonons, permittivity and Born charges with their ground state (18 atoms, 48 k-points, further k-points of its own for the field's response): 52 s on 16 vCPUs (AMD EPYC).", "pydefect, finite-size charge corrections, 16 runs: 2 to 3 s each on 4 vCPUs, summing to 35 s.", "Its runs, timed or not, include those on the perfect crystal, and the semilocal search for the defect's structures."]}}